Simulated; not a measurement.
{"formula": "Cs3ZrF7", "space_group": "Cm", "property": "Bader charges", "method": {"name": "r²SCAN, with Bader's analysis of the density", "program": "our DFT code", "known_error": "In our tests on over 100 crystals, our DFT code's and VASP's mean charges of an element differed by 0.01 e in the median, and by about 0.3 e at most, in perchlorates, where our DFT code's match a calculation with all the electrons."}, "notes": ["A Bader charge is not an oxidation state: in a salt it's usually smaller, and in an alloy it also counts how the atoms share the space.", "Our own script averages the atoms' charges, and gives any maximum of the density on a bond between two like atoms of a non-metal or metalloid to those atoms.", "The remaining notes are on the crystal's structure and ground state.", "The gap of a halide in r²SCAN is typically 25 to 35% too narrow, by our tests."], "structure": {"cell": {"a": 9.739, "b": 9.192, "c": 7.174, "beta": 131.11}, "sites": [["Cs", "2a", 0, 0, 0], ["Cs", "4b", 0.0069, 0.2595, 0.5428], ["Zr", "2a", 0.54, 0, 0.0859], ["F", "2a", 0.3715, 0, 0.164], ["F", "2a", 0.7038, 0, 1.0018], ["F", "2a", 0.7894, 0, 0.4603], ["F", "4b", 0.1, 0.2862, 0.2191], ["F", "4b", 0.3664, 0.1358, 0.7836]], "relaxed_in": "r²SCAN", "starting_structure": "a calculated one from the Alexandria database"}, "values": {"mean_charges_e": {"Cs": 0.93, "Zr": 2.87, "F": -0.81}, "mean_basin_volumes_Å3": {"Cs": 36.7, "Zr": 9.6, "F": 16.6}}, "ground_state": {"method": "r²SCAN", "program": "our DFT code", "energy_above_hull_meV_per_atom": 7, "magnetic_order": "none"}, "notes_on_the_results": {"notes": ["The basins leave out 3% of the cell, where the density is under 0.001 electrons per bohr³."]}, "run_times": {"this_property": ["Our DFT code, r²SCAN single point with Bader charges (11 atoms, 160 k-points): 32 s on 4 vCPUs (Intel Xeon)."]}}